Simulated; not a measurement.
{"formula": "ScAl2CON", "space_group": "R-3m", "property": "Seebeck coefficient against doping and temperature", "of": {"carriers": "holes"}, "method": {"name": "Boltzmann equation at a constant relaxation time, on r²SCAN's bands with spin–orbit coupling", "program": "The DFT code and BoltzTraP2 26.3.1", "known_error": "In our tests on 18 doped crystals with gaps under 1 eV in r²SCAN, it missed 76 measured coefficients by 24 μV/K in the median, and nine in ten by under 100. Our checks add no k-points between the lines that a note describes, so a value can occasionally be off by several times what they show, above all where many bands cross near an edge, as in a supercell."}, "notes": ["The undoped values hang on the gap, and the coefficient above all on the assumption that electrons and holes have the same relaxation time. At 300 K they hold only for a perfect crystal, since a real one's defects can outnumber so few carriers.", "Each mass is that of one parabolic band with as many holes and the same conductivity or Seebeck coefficient. Those are of the holes alone, and count the undoped crystal's own among them.", "While one sign of carrier conducts, the coefficient depends on how the relaxation time changes with energy, and not on its length. The second set of values has scattering in proportion to the density of states, which in doped crystals missed measurements by more, nearly always falling short, and sometimes had the wrong sign.", "The highest power factor is sought among the dopings of 10¹⁷ to 10²¹ per cm³ that give the coefficient the carriers' own sign, and leave the Fermi level within 0.5 eV of the gap.", "Doping only moves the Fermi level in the static crystal's bands, which is crude at 10²¹ per cm³. Phonon drag and polarons are left out, and whether the crystal can be so doped or so heated isn't calculated."], "caution": "Some of these results are doubtful; see the notes after them.", "values": {"net_doping_per_cm3": [1e+18, 1e+19, 1e+20, 1e+21], "seebeck_coefficient_microvolt_per_K": {"300 K": [519, 321, 126, 14], "600 K": [261, 343, 183, 30], "900 K": [157, 191, 204, 46]}, "seebeck_coefficient_with_scattering_by_density_of_states_microvolt_per_K": {"300 K": [511, 313, 122, 5], "600 K": [415, 360, 176, 14], "900 K": [302, 295, 203, 23]}, "seebeck_coefficient_by_axis_microvolt_per_K": {"a": {"300 K": [519, 321, 126, 14], "600 K": [272, 345, 183, 30], "900 K": [162, 195, 204, 46]}, "c": {"300 K": [null, null, null, null], "600 K": [-537, -628, null, null], "900 K": [-400, -417, -544, null]}}, "conductivity_over_relaxation_time_1e18_per_ohm_m_s": {"300 K": [0.047, 0.47, 4.7, 37], "600 K": [0.22, 0.52, 4.5, 36], "900 K": [1.3, 1.5, 4.6, 35]}, "conductivity_over_relaxation_time_by_axis_1e18_per_ohm_m_s": {"a": {"300 K": [0.07, 0.7, 7.0, 55], "600 K": [0.32, 0.78, 6.8, 54], "900 K": [2.0, 2.2, 6.9, 53]}, "c": {"300 K": [null, null, null, null], "600 K": [0.009, 0.0031, null, null], "900 K": [0.037, 0.03, 0.0067, null]}}, "undoped_seebeck_coefficient_microvolt_per_K": {"300 K": 363, "600 K": 221, "900 K": 152}, "undoped_seebeck_coefficient_with_scattering_by_density_of_states_microvolt_per_K": {"300 K": 689, "600 K": 415, "900 K": 303}, "undoped_seebeck_coefficient_by_axis_microvolt_per_K": {"a": {"300 K": 415, "600 K": 234, "900 K": 158}, "c": {"300 K": -908, "600 K": -524, "900 K": -398}}, "undoped_conductivity_over_relaxation_time_1e18_per_ohm_m_s": {"300 K": 0.0013, "600 K": 0.2, "900 K": 1.3}, "undoped_conductivity_over_relaxation_time_by_axis_1e18_per_ohm_m_s": {"a": {"300 K": 0.0018, "600 K": 0.3, "900 K": 1.9}, "c": {"300 K": 0.00015, "600 K": 0.01, "900 K": 0.037}}, "undoped_carriers_of_each_sign_per_cm3": {"300 K": 2e+16, "600 K": 3.4e+18, "900 K": 2.3e+19}, "fermi_level_below_the_valence_band_top_eV": {"300 K": [-0.1, -0.04, 0.05, 0.41], "600 K": [-0.17, -0.11, 0.02, 0.4], "900 K": [-0.15, -0.13, -0.01, 0.39]}, "conductivity_mass_in_electron_masses": {"300 K": [0.6, 0.6, 0.6, 0.77], "600 K": [0.61, 0.62, 0.62, 0.78], "900 K": [0.64, 0.64, 0.64, 0.8]}, "seebeck_mass_in_electron_masses": {"300 K": [1.2, 1.2, 1.0, 0.47], "600 K": [0.97, 0.96, 0.89, 0.5], "900 K": [0.84, 0.83, 0.8, 0.51]}, "highest_power_factor_over_relaxation_time_1e10_W_per_m_K2_s": {"300 K": 8.0, "600 K": 15, "900 K": 21}, "doping_at_that_power_factor_per_cm3": {"300 K": 6e+19, "600 K": 1e+20, "900 K": 2e+20}, "seebeck_coefficient_at_that_power_factor_microvolt_per_K": {"300 K": 167, "600 K": 170, "900 K": 162}, "gap_of_these_bands_eV": 0.43}, "structure": {"cell": {"a": 3.226, "c": 44.404}, "sites": [["Sc", "3a", 0, 0, 0], ["Sc", "3b", 0, 0, 0.5], ["Al", "6c", 0, 0, 0.1172], ["Al", "6c", 0, 0, 0.2686], ["C", "6c", 0, 0, 0.1996], ["O", "6c", 0, 0, 0.3104], ["N", "6c", 0, 0, 0.0734]], "relaxed_in": "r²SCAN", "starting_structure": "a calculated one from the Materials Cloud three-dimensional crystals database, as copied in the data set Massive Atomic Diversity"}, "ground_state": {"method": "r²SCAN", "program": "dft", "energy_above_hull_meV_per_atom": 24, "magnetic_order": "none"}, "notes_on_the_results": {"notes": ["The undoped crystal's own electrons and holes change the coefficient by 10 μV/K or more up to 10¹⁹ per cm³ at 600 K and up to 10²⁰ at 900 K, and the second set's often at heavier doping and lower temperature too. Those values hang on the gap, and on giving electrons and holes the same relaxation time. r²SCAN usually makes a gap too narrow. HSE06 gives these bands a gap of 1.08 eV.", "The bands have a gap of 0.43 eV, against a gap of 0.43 eV without spin–orbit coupling.", "The sums count the calculated bands' states within 1.2 eV of the band edges, with BoltzTraP2's limit on the Fermi function's argument (fd._FD_XMAX) set to 60. For the second set, our script finds the mean squared velocity at each energy in bins of 0.005 meV, on up to eight randomly shifted k-meshes.", "BoltzTraP2 interpolated the bands from 1,744 k-points that symmetry leaves distinct, and misses further points near the edges by about 1 meV. The crystal's lattice planes lie up to 14.8 Å apart, so each k-point near a band edge was put on a line of 16 across the zone, at right angles to those planes. As a check, the sums were repeated with lines of half as many, and with a Fourier series that is smoother from one line to the next, each time with other random shifts. That changes the given tables of Seebeck coefficients and conductivities by 4% or less, with a coefficient's size taken as at least 86 μV/K and at most 500. Any that it changes by over 5%, or doesn't give, is null, as is an axis's coefficient wherever its conductivity is. So is any mass or power factor that rests on one, or itself changes by over 10%, or whose best doping isn't settled.", "The values without an axis are for grains of all orientations side by side. It can conduct under 5% as well along c as it does at best, so the coefficient there is of little use, and a few carriers of the other sign can set it.", "The remaining notes are on the crystal's structure and ground state.", "In r²SCAN, a gap as narrow as this crystal's is often half the real one, or less."]}, "run_times": {"this_property": ["r²SCAN+SOC single point with band energies, 9 runs (12 atoms, 169 k-points): from 6 s (bands at 40 k-points) to 99 s (bands at 248 k-points) on 16 vCPUs, summing to 5.3 min.", "BoltzTraP2, band interpolation and Boltzmann transport, 3 runs (12 atoms, 7 bands): from 11 s (880 irreducible k-points) to 52 s (1,744 irreducible k-points) on 4 vCPUs (AMD EPYC), summing to 1.8 min.", "Together these used 92 vCPU-minutes."]}}